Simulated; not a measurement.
{"formula": "Sr2MnMoO6", "space_group": "P1", "property": "magnetic ground state among collinear orders", "method": {"name": "r²SCAN+U (U = 1.7 eV on Mn and 2.7 eV on Mo)", "program": "dft", "known_error": "On oxides and halides with a U in our tests, it told rightly whether a magnet has a net moment or is an antiferromagnet in 158 of 184, missed measured ordered moments by 0.3 μB on average, and gave an order to 10 of 11 that really have none. Its competing phases and elements may have used any of our builds. Put on one zero, their energies agreed within 0.13 meV per atom in nine of ten, but about one magnetic run in fifty ended in another state."}, "notes": ["The moments are spins alone, and a site's is that within a sphere whose radius is about 0.4 of its atom's shortest bond. That holds only a third to three quarters of a 4d or 5d ion's spin.", "A label such as Mn1 counts that element's sites, in the structure's order.", "The gap in r²SCAN+U may be too narrow, but a U on Mo or W can also open a gap in a crystal that is really a metal."], "caution": "Some of these results are doubtful; see the notes after them.", "values": {"magnetic_order": "antiferromagnetic", "kind_of_order_is_decided_in_this_method": true, "net_moment_μB_per_formula_unit": 0.0, "site_moments_μB": {"Mn1": [3.29, -3.29], "Mn2": [4.03, -4.03], "Mo1": [0.49, -0.49]}, "list_of_orders": [{"order": "the ground state's order (spins opposed in none of the Mn2–Mo1 pairs at 3.90 Å, all at 3.93 Å, all of the Mn1–Mo1 pairs at 3.98 Å, all of the Mn2–Mo1 pairs at 4.01 Å, half of the Mn1–Mn2 pairs at 5.63 Å and all at 5.66 Å)", "energy_meV_per_magnetic_atom": -29}, {"order": "spins opposed in none of the Mn2–Mo1 pairs at 3.90 Å, all at 3.93 Å, all of the Mn1–Mo1 pairs at 3.98 Å, all of the Mn2–Mo1 pairs at 4.01 Å, half of the Mn1–Mn2 pairs at 5.63 Å and half at 5.66 Å", "energy_meV_per_magnetic_atom": -23}, {"order": "spins opposed in none of the Mn2–Mo1 pairs at 3.90 Å, all at 3.93 Å, half of the Mn1–Mo1 pairs at 3.98 Å, none of the Mn2–Mo1 pairs at 4.01 Å, half of the Mn1–Mn2 pairs at 5.63 Å and all at 5.66 Å", "energy_meV_per_magnetic_atom": -19.4}, {"order": "spins opposed in all of the Mn2–Mo1 pairs at 3.90 Å, all at 3.93 Å, all of the Mn1–Mo1 pairs at 3.98 Å, all of the Mn2–Mo1 pairs at 4.01 Å, none of the Mn1–Mn2 pairs at 5.63 Å and none at 5.66 Å", "energy_meV_per_magnetic_atom": -13.1}, {"order": "parallel spins", "energy_meV_per_magnetic_atom": 0}]}, "structure": {"cell": {"a": 5.591, "b": 5.678, "c": 9.78, "alpha": 73.02, "beta": 72.82, "gamma": 59.67}, "sites": [["Sr", "1a", 0, 0, 0], ["Sr", "1a", 0.2309, 0.2261, 0.2698], ["Sr", "1a", 0.4816, 0.4804, 0.5346], ["Sr", "1a", 0.7431, 0.7534, 0.7556], ["Mn", "1a", 0.1147, 0.1161, 0.6403], ["Mn", "1a", 0.6153, 0.6168, 0.1389], ["Mo", "1a", 0.3666, 0.3753, 0.8978], ["Mo", "1a", 0.8581, 0.8536, 0.3837], ["O", "1a", 0.0199, 0.5354, 0.0318], ["O", "1a", 0.0144, 0.9531, 0.4912], ["O", "1a", 0.1932, 0.6937, 0.2559], ["O", "1a", 0.2125, 0.2923, 0.7808], ["O", "1a", 0.2674, 0.757, 0.7556], ["O", "1a", 0.4556, 0.0231, 0.0291], ["O", "1a", 0.4895, 0.0271, 0.5205], ["O", "1a", 0.5613, 0.4808, 0.9765], ["O", "1a", 0.6654, 0.7341, 0.3092], ["O", "1a", 0.7513, 0.1901, 0.2542], ["O", "1a", 0.7509, 0.1988, 0.7541], ["O", "1a", 0.9653, 0.4912, 0.5216]], "relaxed_in": "r²SCAN+U (U = 1.7 eV on Mn and 2.7 eV on Mo)", "starting_structure": "a calculated one from the Materials Project"}, "ground_state": {"method": "r²SCAN+U", "program": "dft", "energy_above_hull_meV_per_atom": 11}, "notes_on_the_results": {"notes": ["By their coarse meshes of k-points, the list's energies can be several meV off.", "Started from a learned potential's guess instead, DFT relaxes the crystal into another form, with space group C2/m and 12.83 Å³ per atom, which is 8 meV per atom lower. That form is antiferromagnetic, with moments of up to 4.15 μB within atomic spheres.", "The crystal lies 11 meV per atom above another structure of this formula, a measured one (COD 1532956) in space group P2_1/c.", "Spins are parallel out to 3.89 Å, and opposed in all of the Mn2–Mo1 pairs at 3.91 Å and in all of the Mn1–Mo1 pairs at 3.97 Å. The spins form alternating (1 −1 0) layers, 2.8 Å apart. The pairs that O bridges at over 140° are Mn–O–Mo at 3.89 Å (154°) and 4.10 Å (168°), all parallel; and Mn–O–Mo at 3.91 to 4.00 Å (157 to 171°), all opposed.", "This is the lowest state found from 32 collinear starts. The list's distances and energies, per magnetic atom, are from rougher runs with fewer k-points, on the structure relaxed from parallel spins. With the two compared states relaxed and with the full k-points, this state lies 35 meV per magnetic atom below parallel spins. The list leaves out further states, from −15.4 up. The atoms that count as magnetic here are all of the Mn and half of the Mo.", "The electrons with a U may settle in several states, and this is the lowest that a search found in this cell."]}}